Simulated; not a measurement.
{"step": "H2* → 2 H*", "covered_by": "CH3*, 8 in the cell, or 8.5 a nm²", "face": "NiAl(110)", "about": "Part of a network of reactions for the thermal atomic layer deposition of NiAl on itself. The slab was cut from the crystal at rev-vdW-DF2's lattice (a = 2.881 Å), and is 6.2 Å thick, with its lowest 50% of atoms held and Al and Ni outermost. In rev-vdW-DF2 it had the lowest surface energy of 8 endings of 5 low-index faces that aren't polar, each in its smallest cell, at chemical potentials midway between those of the film's equilibria with its two neighbouring solids. In rev-vdW-DF2's tests of this slab with Cl, CO and an adatom, a finer k-mesh than the energies' moved an energy of adsorption by up to 0.02 eV (1.2%), a wider cell (where the site was the same) by 0.01 eV (1.1%), and more held layers by 0.04 eV (2.9%), where the percentages are of those energies' mean size.", "method": "Plane-wave PAW DFT in our DFT code. rev-vdW-DF2 made the structures and vibrations, from starts that learned potentials proposed, and r²SCAN+rVV10, optB88-vdW and RPBE are single points on those structures. optB88-vdW is close kin to rev-vdW-DF2, so their agreement shows little. RPBE has no dispersion, so it binds large fragments too weakly, to the slab and to each other. A star marks what is adsorbed. Energies are electronic, with no zero-point energy unless they say so. PET-MAD ran with D3 dispersion. The slab is Al32Ni32, with its lowest 32 atoms held, in a cell of 0.94 nm² by 25 Å, with a dipole correction. Its k-mesh is 2×2 shifted for structures and 3×3 for energies, which are extrapolated from a Gaussian smearing of 0.2 eV. Each energy had a search for lower electronic states. rev-vdW-DF2's also tested for a magnet, and the other methods have spin only where it found one. In a bond or a structure the slab's atoms are marked (s) and the layer's (l), and z is from the slab's highest atom under the layer alone. Atoms count as bonded within 1.22 times the sum of their covalent radii plus 0.1 Å, and hollows of different stacking aren't told apart. Wavenumbers are with the slab held still, so by the reduced mass the stretch of a bond to one of its atoms is too low, by up to about half where that atom is much the lighter. The layer is held still too, so the stretch of a heavy atom's bond to one of its light atoms can be several times too low. The layer's copies are spectators, and whatever the equation names is added to them. Every structure has that same count, which stay whole on the slab but are arranged anew, and its energy is taken against the layer alone, as its own search arranged it, which needn't be the lowest way. What is added can squeeze the spectators into the rest of a small cell, which can cost more than on a wide face at this coverage. Only a metal atom that is added, bare or in a complex, may bond to spectators, and not if one of its ligands is their like. Any other bond to one counts as another species, and so as another step. Whether such a layer would form, or last at a process's temperature, isn't tested here. Each reactant and product is at its lowest found, in a cell of its own with the whole layer. But H2* was sought by landing the free molecule, so a lower form may lie behind a barrier. A path may pass through such a form, and the values still count from the given one.", "the_layer_alone_in_rev-vdW-DF2": {"copies_by_their_bonds": {"C to 1 Al and 2 Ni": 4, "C to 1 Al": 4}}, "search": "The learned potential PET-MAD began 18 scans and 40 guesses with the bonds half made, tried tops in 128 further arrangements of the spectators, and refined the lowest. DFT tried 3 of its lowest paths, and a lower one may exist. Moves between sites, of the spectators too, are taken to be faster than the step.", "known_errors": ["Against 15 barriers of small molecules on Ru, Rh, Ir and NiAl, derived from measurements (three are those of functionals that match molecular beams, one of them RPBE), the mean absolute error was 0.41 eV (46% of the mean size) in rev-vdW-DF2, 0.50 (55%) in r²SCAN+rVV10, 0.35 (39%) in optB88-vdW and 0.16 (18%) in RPBE. On average rev-vdW-DF2 put the 7 from the gas 0.56 eV (77%) too low, the 5 splittings on the surface 0.29 eV (31%) too low and the 3 recombinations 0.28 eV (22%) too high. In rev-vdW-DF2, 29 differences between them of over 0.2 eV (0.87 on average) were 58% off, and 86% had the right sign. So rev-vdW-DF2 missed our pass mark (0.2 eV and 25%, with differences under 50% off and 85% right in sign). RPBE met it. Trends between faces are barely tested. No measured case had a halogen, a precursor or a large ligand, or was on Mo or a silicide.", "That check is of clean faces. Among spectators only two values were checked, water's binding among O on Ru and CO's barrier to burning among O on Rh (with 0.44 of a layer, against the measured 0.5), and the mean absolute error was 0.18 eV (20% of the mean size) in rev-vdW-DF2, 0.33 (37%) in r²SCAN+rVV10, 0.18 (21%) in optB88-vdW and 0.27 (30%) in RPBE. These are too few for a pass.", "A lower arrangement may exist. A fragment that is no step's reactant has seldom had such a start.", "Of 161 random states and tops on covered faces, a search twice as long from another seed found one lower by over 0.1 eV for 29 (18%), by 1.12 eV at most, and only a higher one for 25. It found one for 1 of the 2 that had none.", "In 14 random cases with no spin in the narrower cells, VASP's r²SCAN+rVV10 gave the saddles' heights over their two ends within 0.008 eV of this program's on average (1.0% of their mean size), and 0.04 eV at worst."], "outcome": "The top is a saddle that was converged on DFT's forces, with a negative curvature along its mode. DFT relaxations from its two sides gave the structures before and after it. Those could stop at 0.05 eV/Å, so either may be a shelf and no true minimum. It's the highest point of a path of several stages, not all of which DFT followed. The reactants are still whole on both sides of this saddle, so it only changes how they're bound. A further search went on from there towards the products, and its top lies 0.42 eV lower in rev-vdW-DF2.", "top_above_the_reactants_eV": {"covered": {"rev-vdW-DF2": 0.9, "r²SCAN+rVV10": 0.89, "optB88-vdW": 0.93, "RPBE": 1.18, "range": "0.29 eV, 30% of their mean size (0.04 eV without RPBE)"}, "clean": {"rev-vdW-DF2": 0.21, "r²SCAN+rVV10": 0.01, "optB88-vdW": 0.33, "RPBE": 0.38}}, "top_above_the_free_molecule_eV": {"covered": {"rev-vdW-DF2": 0.84, "r²SCAN+rVV10": 0.84, "optB88-vdW": 0.86, "RPBE": 1.19, "range": "0.35 eV, 38% of their mean size (0.02 eV without RPBE)", "signs": "agree"}, "clean": {"rev-vdW-DF2": 0.17, "r²SCAN+rVV10": -0.03, "optB88-vdW": 0.28, "RPBE": 0.39}}, "top_above_the_products_eV": {"covered": {"rev-vdW-DF2": 1.24, "r²SCAN+rVV10": 1.4, "optB88-vdW": 1.2, "RPBE": 1.28, "range": "0.20 eV, 16% of their mean size (0.20 eV without RPBE)"}, "clean": {"rev-vdW-DF2": 0.78, "r²SCAN+rVV10": 0.87, "optB88-vdW": 0.78, "RPBE": 0.74}}, "reaction_energy_eV": {"covered": {"rev-vdW-DF2": -0.34, "r²SCAN+rVV10": -0.51, "optB88-vdW": -0.27, "RPBE": -0.11, "range": "0.40 eV, 130% of their mean size (0.24 eV without RPBE)", "signs": "agree"}, "clean": {"rev-vdW-DF2": -0.57, "r²SCAN+rVV10": -0.86, "optB88-vdW": -0.44, "RPBE": -0.36}}, "rise_of_the_top_from_the_clean_face_eV": {"rev-vdW-DF2": 0.67, "r²SCAN+rVV10": 0.87, "optB88-vdW": 0.58, "RPBE": 0.8, "range": "0.29 eV, 40% of their mean size (0.29 eV without RPBE)", "signs": "agree"}, "rates": {"about": "By transition-state theory, at kT/h over the highest in free energy of the top and the two sides, with no tunnelling, diffusion or count of equivalent paths. Where two fragments meet, a constant is per site, and is to be multiplied by both coverages. The adsorbate's atoms vibrate harmonically on a rigid slab, with imaginary modes and those under 50 cm⁻¹ raised to that, which understates the entropy of what is loosely bound. They leave out the layer's own vibrations and the entropy of its arrangements.", "°C": [200, 300, 400], "forward": {"rev-vdW-DF2_zero_point_change_to_the_top_eV": 0.06, "rev-vdW-DF2_prefactor_over_the_top_at_300_°C_per_s": "4.4e+10", "log10_rate_constant_per_s": {"rev-vdW-DF2": [0.5, 2.2, 3.4], "r²SCAN+rVV10": [0.6, 2.3, 3.4], "optB88-vdW": [0.2, 1.9, 3.1], "RPBE": [-2.4, -0.3, 1.3], "range": [3.0, 2.6, 2.1], "range_without_RPBE": [0.4, 0.4, 0.3]}}, "backward": {"rev-vdW-DF2_zero_point_change_to_the_top_eV": -0.01, "rev-vdW-DF2_prefactor_over_the_top_at_300_°C_per_s": "2.8e+13", "log10_rate_constant_per_s": {"rev-vdW-DF2": [0.2, 2.6, 4.3], "r²SCAN+rVV10": [-1.6, 1.2, 3.1], "optB88-vdW": [0.6, 2.9, 4.6], "RPBE": [-0.3, 2.2, 4.0], "range": [2.2, 1.7, 1.5], "range_without_RPBE": [2.2, 1.7, 1.5]}}, "from_the_gas": {"about": "Of an ideal gas that is trapped at every collision, and then either leaves or takes this step, on 15 sites a nm². It assumes a free way to where the path begins, which may be a ready hole in the layer, so the real chance may be orders of magnitude lower.", "collisions_per_site_and_s_at_10_Pa": [57000.0, 52000.0, 48000.0], "log10_chance_per_collision_if_the_way_in_is_free": {"rev-vdW-DF2": [-11.2, -9.5, -8.3], "r²SCAN+rVV10": [-11.2, -9.5, -8.3], "optB88-vdW": [-11.4, -9.6, -8.3], "RPBE": [-14.9, -12.5, -10.8], "range": [3.7, 3.0, 2.5], "range_without_RPBE": [0.2, 0.1, 0.0]}}}, "in_rev-vdW-DF2": {"apart": {"H2*": "it lies clear of the slab", "H*": "H to 2 Ni"}, "along_the_path": {"before": {"eV_against_the_top_on_the_structures_mesh": -0.91, "parting_H1–H2_Å": 0.75, "bonded": "it lies clear of the slab"}, "top": {"eV_against_the_top_on_the_structures_mesh": 0.0, "parting_H1–H2_Å": 0.78, "bonded": "no bond to the slab"}, "after": {"eV_against_the_top_on_the_structures_mesh": -0.34, "parting_H1–H2_Å": 0.88, "bonded": "H to 1 Ni (×2)"}}, "at_the_top": {"bonds_to_the_slab_Å": "none, and the nearest contact is 1.87 Å", "own_bonds_Å": {"H1–H2": 0.78}, "bader_charge_e": -0.03, "bader_charges_e": {"H1": 0.01, "H2": -0.05}, "work_function_eV": {"the_layer_alone": 4.11, "with_it": 4.13}, "wavenumbers_cm-1": "361i 214 536 621 686 3796", "to_the_nearest_spectators_Å": ["H1–H(l) 1.77", "H1–H(l) 2.12", "H2–C(l) 2.54"], "structure_Å": "H1 0.00 0.00 1.96; H2 -0.30 -0.40 1.37; H(l) 0.77 1.60 2.02; H(l) -1.86 0.89 2.47; C(l) 1.19 -2.35 2.05"}}, "notes": ["The two faces' tops are bound in unlike ways, so their difference includes a change of path."], "run_times": ["a search for a fragment's layers with the learned potential PET-MAD (128 atoms): 3,520 s on 16 vCPUs (AMD EPYC).", "anneals by molecular dynamics, and relaxations with a learned potential, and not DFT (96 atoms): 112 s on one shared H100.", "relaxations with a learned potential, and not DFT (96 atoms): 2 s on one shared H100.", "rev-vdW-DF2 relaxation of a slab in our DFT code, 5 runs (96 atoms): 31 to 100 s each on 16 vCPUs (AMD EPYC).", "rev-vdW-DF2 single point on a slab in our DFT code, with a search for lower electronic states, 4 runs (96 to 98 atoms): 17 to 497 s each on 16 vCPUs (AMD EPYC, Intel Xeon).", "a search for a fragment's poses with the learned potential PET-MAD (66 atoms): 73 s on 16 vCPUs (AMD EPYC).", "a search for a step's saddles with the learned potential PET-MAD, 3 runs (66 to 98 atoms): 1,000 to 2,774 s each on 16 vCPUs (AMD EPYC, Intel Xeon).", "a search for a fragment's poses among spectators with the learned potential PET-MAD (98 atoms): 237 s on 16 vCPUs (AMD EPYC).", "rev-vdW-DF2 search for a saddle and its ends in our DFT code, with the learned potential PET-MAD choosing the steps, 2 runs (98 atoms): 526 to 1,177 s each on 16 vCPUs (AMD EPYC, Intel Xeon).", "r²SCAN+rVV10 single point on a slab in our DFT code, with a search for lower electronic states, 2 runs (96 to 98 atoms): 90 to 128 s each on 16 vCPUs (AMD EPYC, Intel Xeon).", "optB88-vdW single point on a slab in our DFT code, with a search for lower electronic states, 2 runs (96 to 98 atoms): 28 to 51 s each on 16 vCPUs (AMD EPYC, Intel Xeon).", "RPBE single point on a slab in our DFT code, with a search for lower electronic states, 2 runs (96 to 98 atoms): 21 to 70 s each on 16 vCPUs (AMD EPYC, Intel Xeon).", "rev-vdW-DF2 force constants of an adsorbate by finite differences in our DFT code (98 atoms): 171 s on 16 vCPUs (Intel Xeon)."]}